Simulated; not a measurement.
{"material": "amorphous Hf₆₆Nb₃₄ oxide", "nominal_atomic_percent": {"Hf": 20.82, "Nb": 10.73, "O": 68.45}, "how_its_cells_were_made": "The learned potential PET-MAD-S 1.6 cooled 6 melts of about 99 atoms (starting temperature 4100 to 4400 K) at 91 to 97 K/ps, with its pressure corrected to DFT's, to 45% of their starting temperature, and then to 300 K in a few ps. VASP, in r²SCAN+rVV10 without spin, then relaxed each glass's atoms and volume at 0 K. Springs kept the hot anions from pairing. So fast a quench leaves more disorder than a real glass has, and the composition may really crystallise or unmix.", "cell": "Number 2 of 6. One cell's values scatter about the glass's.", "atoms_in_the_cell": {"Hf": 20, "Nb": 12, "O": 70}, "structure": {"method": "A learned potential's quench, last relaxed in r²SCAN+rVV10 by our DFT code.", "cubic_cell_side_angstrom": 11.211, "positions_angstrom": {"Hf": [[4.11, 1.94, 5.04], [3.05, 4.73, 6.57], [9.71, 3.79, 9.73], [4.79, 2.27, 1.48], [6.39, 1.97, 9.11], [1.69, 0.44, 2.35], [2.61, 9.79, 5.41], [3.08, 1.51, 8.01], [1.45, 8.16, 0.41], [7.8, 1.73, 5.66], [1.27, 2.69, 11.0], [10.09, 10.29, 4.7], [8.46, 6.81, 5.03], [6.95, 10.68, 0.55], [8.1, 2.69, 1.03], [9.69, 8.5, 1.91], [10.84, 5.76, 0.76], [0.77, 6.63, 4.06], [3.62, 6.13, 1.64], [5.14, 7.2, 4.7]], "Nb": [[4.38, 4.29, 9.77], [3.98, 9.55, 1.91], [11.19, 11.17, 7.56], [0.08, 3.59, 6.44], [1.97, 3.68, 3.18], [9.82, 7.18, 8.65], [9.85, 3.92, 3.69], [8.04, 10.31, 8.17], [6.38, 4.32, 3.67], [1.55, 8.0, 8.28], [10.5, 0.13, 10.91], [6.28, 10.15, 4.78]], "O": [[2.52, 1.79, 3.7], [2.36, 5.68, 3.29], [1.79, 6.12, 0.72], [11.02, 7.3, 10.58], [3.28, 3.8, 1.68], [6.82, 9.91, 6.93], [3.0, 10.45, 3.57], [5.83, 3.9, 8.68], [1.09, 2.49, 1.82], [10.84, 1.59, 6.83], [1.19, 5.22, 5.91], [9.08, 5.77, 9.53], [2.74, 8.71, 7.12], [9.42, 10.42, 6.75], [3.12, 0.5, 6.19], [5.63, 10.3, 3.08], [3.32, 5.26, 8.53], [8.05, 2.71, 10.16], [7.67, 1.37, 7.57], [1.5, 0.31, 8.57], [0.35, 4.4, 10.54], [0.12, 4.76, 2.61], [8.58, 8.71, 9.01], [0.4, 3.2, 4.46], [10.77, 9.61, 0.45], [9.37, 3.15, 5.41], [10.21, 5.81, 4.7], [9.04, 2.5, 2.83], [9.19, 6.75, 1.44], [11.12, 10.94, 3.17], [3.49, 7.95, 0.78], [1.48, 8.23, 4.77], [5.19, 9.86, 0.52], [3.23, 3.81, 4.7], [10.12, 4.07, 7.77], [2.88, 2.84, 9.79], [2.23, 8.6, 9.84], [4.11, 2.89, 6.83], [3.63, 0.71, 1.47], [0.03, 9.05, 8.15], [6.59, 1.22, 1.34], [4.78, 0.94, 8.68], [0.33, 6.51, 8.1], [6.65, 3.82, 1.8], [5.9, 0.79, 5.34], [3.93, 6.35, 5.93], [4.68, 9.21, 5.34], [1.03, 0.63, 0.28], [2.09, 9.82, 1.42], [4.63, 5.44, 11.18], [1.64, 3.08, 7.32], [8.24, 5.01, 3.53], [6.71, 3.31, 5.26], [7.17, 11.14, 9.78], [5.2, 2.65, 3.42], [9.45, 4.14, 0.61], [0.62, 10.48, 5.85], [10.82, 2.06, 10.06], [8.26, 11.21, 4.58], [5.27, 2.68, 10.77], [7.06, 8.36, 4.62], [5.07, 5.61, 3.21], [0.35, 7.52, 2.21], [8.04, 9.47, 1.55], [9.06, 0.74, 0.64], [9.9, 11.08, 9.12], [6.66, 5.91, 5.15], [4.25, 7.92, 3.0], [9.65, 8.45, 4.04], [9.02, 7.06, 6.9]]}}, "density": {"method": "The volume that VASP's r²SCAN+rVV10 gave after the learned potential's quench.", "known_error": "It was 4% from the measured density (root mean square) in 45 oxide glasses and dense films.", "g_per_cm3": 6.84}, "thermal_conductivity": {"method": "Calculated by the harmonic theory of Allen and Feldman, in r²SCAN+rVV10 without spin, by our plane-wave PAW DFT code. That relaxed the cell's atoms again at its volume, to 0.003 eV/Å, and found its force constants by perturbation theory, at 500 eV and Γ. They were interpolated to 4×4×4 wavevectors, with the long-ranged forces of the Born charges. A mode's diffusivity sums its couplings to the others by the heat flux, and we gave that sum's delta function a Gaussian's standard deviation of 1.1 meV, which is four spacings of the lower half of the modes. The modes have Bose–Einstein statistics, and the structure is frozen at every temperature. Anharmonicity, the long free paths of sound waves, any electrons' heat and a film's interfaces are left out.", "known_error": "It usually reads low, and it failed its check on films. For about 55 bulk oxide glasses at room temperature, it gave a median 0.8 of the measured value, and 0.65 to 1.1 for eight in ten. About a quarter of those were measured as diffusivities, which we multiplied by our own heat capacities. For 19 oxide and nitride films the median was 0.8 too, but that range was 0.5 to 1.6, and it predicted the changes between one laboratory's films no better than assuming none. In–Zn and In–Ga–Zn oxides read 0.45 to 0.75, and no oxide of Hf or Zr could be checked. Other temperatures are nearly unchecked, and the cold values can be much lower still, as Si₃N₄'s was at 100 K.", "at_300_k_w_per_m_k": 0.694, "along_x_y_and_z_at_300_k_w_per_m_k": [0.692, 0.717, 0.672], "by_temperature_w_per_m_k": {"100 K": 0.347, "150 K": 0.471, "200 K": 0.567, "250 K": 0.64, "300 K": 0.694, "400 K": 0.765, "500 K": 0.805, "600 K": 0.83}}, "dielectric_response": {"method": "Perturbation theory in r²SCAN+rVV10 by our DFT code, on a shifted 2×2×2 mesh, with the ions' part from the harmonic modes at Γ. One soft mode can dominate that part in a cell.", "known_error": "These weren't themselves checked against measurements. In 356 oxide cells both constants were a median 2% above those of a method in VASP, whose static constant erred by about 25% against measured oxides. That one was 1.6 to 1.8 times too high for five of nine films with much La or Zr, and only 0.4 to 0.6 of the four highest measured constants, those of Nb₂O₅, SrTa₂O₆, LaLuO₃ and a bismuth borate.", "electronic_dielectric_constant": 4.25, "static_dielectric_constant": 18.1, "mean_born_charges_e": {"Hf": 5.11, "Nb": 5.79, "O": -2.45}}, "run_times": ["r²SCAN+rVV10 relaxation, perturbation theory with a field and Allen–Feldman sums in our DFT code (102 atoms): 885 s on 16 vCPUs (AMD EPYC)."]}